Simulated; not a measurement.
{"formula": "ZrIrSn", "space_group": "P-62c", "property": "pair of antisites", "of": {"defect": "Ir and Sn on each other's sites", "charge": 0}, "method": {"name": "r²SCAN supercell, relaxed in a fixed cell", "program": "dft", "known_error": "It wasn't checked against measurement; in our tests larger cells changed it by up to 0.52 eV, and may change it by more where the two atoms aren't neighbours or leave their sites."}, "notes": ["Two nearby atoms of unlike elements, from among Ir, Sn and Zr, were exchanged in a supercell of 54 atoms that repeats every 10.4 Å, and all atoms were relaxed in the fixed cell.", "An element's sites are numbered in the order in which the structure lists them.", "The values leave out spin–orbit coupling."], "values": {"energy_to_exchange_two_nearby_atoms_eV": 2.25}, "structure": {"cell": {"a": 7.343, "c": 7.405}, "sites": [["Zr", "6h", 0.0185, 0.4045, 0.25], ["Ir", "2b", 0, 0, 0.25], ["Ir", "4f", "1/3", "2/3", 0.5385], ["Sn", "6g", 0.7299, 0, 0]], "relaxed_in": "r²SCAN", "starting_structure": "a calculated one from the Materials Project"}, "ground_state": {"method": "r²SCAN", "program": "dft", "energy_above_hull_meV_per_atom": 0, "magnetic_order": "none"}, "notes_on_the_results": {"notes": ["The cheapest pair that stays exchanged is Ir2–Sn (2.72 Å), whose exchange takes 2.25 eV.", "The mean distance to the atoms that were nearest to each site goes from 2.86 to 3.00 Å with Sn on Ir2's site (6 Zr, 1 Ir and 2 Sn, which end at 2.70 to 3.30 Å) and from 2.72 to 2.78 Å with Ir on Sn's site (3 Ir and 1 Sn, which end at 2.70 to 2.88 Å). Those atoms are each site's nearest before the swap, and needn't be so afterwards. The only distance that shortens by 0.4 Å or more, to under 3.6 Å, is Ir–Zr, from 3.23 to 2.83 Å.", "A learned potential (PET-OMat) gave DFT its first guesses, and found no other low minimum by pushing the atoms around this pair, leaving aside any in which it goes back. Also relaxed: Sn–Zr (3.10 Å), 0.06 eV higher; Sn–Zr (3.08 Å), 0.33 eV higher; Sn–Zr (3.23 Å), 0.35 eV higher. Part of that comparison is only on the relaxation's coarser k-points. Ir2–Zr (2.84 Å) doesn't count, since on relaxing one of the two atoms goes back to its own site. Further pairs were relaxed only with that potential, which puts Ir1–Sn (2.71 Å), Ir1–Zr (2.90 Å) and Ir2–Zr (3.03 Å) higher, though it can misrank them.", "The remaining notes are on the crystal's structure and ground state.", "Spin–orbit coupling takes the ground state's density of states at the Fermi level from 0.42 to 0.33 per eV per atom."]}, "run_times": {"this_property": ["The learned potential PET-OMat, relaxations of a supercell with an antisite pair (54 atoms, 8 defect positions): 23 s on 16 vCPUs (Intel Xeon).", "r²SCAN relaxation in a fixed cell, 6 runs (54 atoms, 3×3×3 k-mesh): from 1.8 min to 4.1 min (both of those: 6 steps) on 16 vCPUs, summing to 15 min.", "r²SCAN single point, 13 runs: from 1.8 min (54 atoms, 3×3×3 k-mesh, spin-polarised) to 7.7 min (54 atoms, 175 k-points) on 16 vCPUs, summing to 42 min.", "r²SCAN single point (18 atoms, 81 k-points): 51 s on 4 vCPUs (Intel Xeon).", "Together these used 16 vCPU-hours.", "Its runs, timed or not, include those on the perfect crystal."]}}